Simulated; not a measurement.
{"formula": "TaV2W3Mo6", "space_group": "Cmmm", "property": "orbital make-up of the electronic states", "method": {"name": "r²SCAN, with Löwdin's projections of the states", "program": "our DFT code", "known_error": "In our tests on 61 crystals, our DFT code and VASP agreed within 0.05 eV on a centre and 1 point on a share nine times in ten, but another choice of orbitals often changes a share by 10 to 60% of itself, and typically moves a centre by 0.1 eV, or by 0.3 for an early metal's d and 0.7 for a metal's p."}, "notes": ["Our DFT code projects the states on free atoms' orbitals, made orthogonal by Löwdin's method, and our own script averages over energy, so counts and shares are approximate.", "A shell's centre is the mean energy of the middle 80% of its filled states, over all its element's atoms, and its marks are the means around their 10% and 90% points. Its count includes its share of the bonds, so a formally empty shell has one too.", "Energies are from the Fermi level, and states are counted down to −17 eV. A shell may have gaps between its marks, so its centre is a mean and needn't be a level. Weight in a distant band can pull a mark far out, and the centre too.", "Densities of states are of both spins, and are converged to about 5%, except beside narrow peaks and in dips. Those at the Fermi level are averaged over about 0.1 eV, so beside a steep edge they take in its tail.", "The rest of the states lies in shells that aren't named, such as most elements' outer s, or in no orbital, as between the atoms. Most metals' empty p shells aren't projected on, so their neighbours' counts and shares take in part of that weight.", "These states are calculated without spin–orbit coupling, which would split Ta 5d and W 5d."], "values": {"filled_shells": {"Ta 5d": {"electrons_per_atom": 4.0, "centre_eV": -2.18, "lower_mark_eV": -4.1, "upper_mark_eV": -0.6}, "V 3d": {"electrons_per_atom": 3.9, "centre_eV": -1.51, "lower_mark_eV": -3.4, "upper_mark_eV": -0.4}, "W 5d": {"electrons_per_atom": 4.9, "centre_eV": -2.99, "lower_mark_eV": -5.0, "upper_mark_eV": -1.0}, "Mo 4d": {"electrons_per_atom": 5.2, "centre_eV": -2.65, "lower_mark_eV": -4.6, "upper_mark_eV": -0.9}}, "states_at_the_fermi_level_per_eV_per_atom": 0.41, "mean_states_per_eV_per_atom_in_ranges_from_the_fermi_level": {"−1.5 to 0 eV": 0.98, "−0.3 to 0 eV": 0.51, "0 to 0.3 eV": 0.43, "0 to 1.5 eV": 0.67}, "shares_at_the_fermi_level_percent": {"Mo 4d": 39, "V 3d": 20, "W 5d": 16, "Ta 5d": 6, "the rest": 19}, "states_at_the_fermi_level_per_eV_per_atom_of_its_element": {"Ta 5d": 0.31, "V 3d": 0.49, "W 5d": 0.25, "Mo 4d": 0.31}}, "structure": {"cell": {"a": 4.462, "b": 9.416, "c": 8.845}, "sites": [["Ta", "2a", 0, 0, 0], ["V", "4i", 0, 0.33, 0], ["W", "2d", 0, 0, 0.5], ["W", "4j", 0, 0.3336, 0.5], ["Mo", "4l", 0, 0.5, 0.2463], ["Mo", "8n", 0, 0.1682, 0.2484]], "relaxed_in": "r²SCAN", "starting_structure": "a calculated one from the Alexandria database"}, "ground_state": {"method": "r²SCAN", "program": "our DFT code", "energy_above_hull_meV_per_atom": 54, "magnetic_order": "none"}, "notes_on_the_results": {"notes": ["Within 1.5 eV of the Fermi level the density of states, per eV and atom and averaged over about 0.1 eV, is highest (1.45) at the lower end of that range. Within 1.5 eV of the Fermi level it is lowest (0.41) at the Fermi level."]}, "run_times": {"this_property": ["Our DFT code, r²SCAN single point with density of states (12 atoms, 324 k-points, 2,048-point k-mesh for the density of states): 52 s on 16 vCPUs (AMD EPYC)."]}}